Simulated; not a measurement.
{"subject": "Diffusion of one Ti adatom on bare α-Al₂O₃(0001)", "series": ["Adatoms on bare α-Al₂O₃(0001), in which the adatom changes", "Ti adatoms on bare faces of compounds and semiconductors, in which the substrate changes"], "substrate": "The cell has Al₅₆O₈₄ and one adatom, in 12.58 × 12.58 Å at 120°, and is 22.3 Å high. The slab was cut from the bulk crystal, with 4 Al–O₃–Al layers, of which the lowest is held. Its back is bare. Its lattice constants are r²SCAN+rVV10's. The clean slab was relaxed in each semilocal method, also from one random shake, which found nothing lower by over 0.02 eV.", "method": {"r²SCAN+rVV10": "Plane-wave PAW in the DFT code, with a cutoff of 570 eV (the middle of a smooth one), 2 × 2 k-points centred on Γ, Gaussian smearing of 0.01 eV extrapolated to zero, and a dipole correction. Spin is collinear, with a free moment. Each site and saddle is converged to 0.03 eV/Å on DFT's own forces, and each saddle's DFT curvature along its path is negative or nearly zero, unless a doubt says otherwise. Forces had an SCF tolerance of 1e-6 eV an atom, which is looser than the default. Each energy had the default, and the program's search for lower electronic states.", "rev-vdW-DF2": "Converged in the same way in the same cell, with a cutoff of 510 eV. Its points began at r²SCAN+rVV10's, and it had no search of its own for other sites or paths.", "PBEsol": "Converged in the same way in the same cell, with a cutoff of 510 eV. Its points began at r²SCAN+rVV10's, and it had no search of its own for other sites or paths.", "HSE06+D3(BJ)": "Single points on r²SCAN+rVV10's structures, at 510 eV, with the search for lower electronic states. D3 has its published weights, under which its coefficients can jump along a path, so the barriers are HSE06's without it. Only each route's highest saddle was repeated.", "search": "The learned potential PET-MAD-S v1.6.0 and then PET-OMat-S v1.0.0, corrected to this case's 122 r²SCAN+rVV10 points, proposed the structures. From 11 unlike places it found 3 sites and traced 15 paths between sites. Exchange with the surface's atoms isn't covered. Every energy here is DFT's, but which sites a saddle joins, and the stability of each point in other directions, rest on that corrected potential. One more round let routes stop at minima beneath the surface that lie above the lowest site, and gave no clearly lower route on the corrected potential.", "left_out": "The energies have no zero-point or thermal part, and no spin–orbit coupling. The cell is neutral, and the surface has no defects but those named."}, "known_errors": ["Against 87 measured barriers on flat faces, mostly of metals, r²SCAN+rVV10's median error is 26% (0.08 eV), more often too high than too low, which misses our mark of 20%. Between cases that share an adatom or a substrate and differ by over 0.1 eV, it has the right order in 169 of 186 pairs, with a mean error of 47% of the mean difference. The measurements have errors too, and those of different laboratories sometimes differ severalfold. Only 9 of them aren't on metals (Ge(001), Si(001), TiO2(110), graphene), and there the median error is 31% (0.09 eV), or 26% in PBEsol.", "Against 26 measured adsorption energies of metal atoms, nearly all on metals, r²SCAN+rVV10's median error is 26% (0.53 eV; always guessing the measured median gives 15%), and it binds too strongly in 21. That misses our mark of 10%.", "A harder search from other starts, begun on another potential, was made for 19 random cases of this sort (4 slower ones, on the less symmetric faces above all, had not ended, and may do worse). It changed 1 of 18 barriers by over 0.03 eV (+0.12 eV), and 3 more had a value in only one of the searches. Rearranged structures are only met by chance, and it met one over 0.1 eV below the usual search's lowest in 4 of those cases. In one its lowest site was 0.1 eV (3%) lower.", "Thicker or wider slabs of this sort weren't tried with an adatom."], "meanings": "An adsorption energy is from the clean slab and the free atom, and is negative where the atom binds. A barrier for hopping is the highest saddle on the lowest route that was found from the adatom's lowest site to a copy of it, less that site's energy. A structure counts as rearranged, and not as a site, if an atom of the slab has left its place, or if the adatom lies over 2 Å below where it would touch the slab from above (by covalent radii).", "energies_eV": {"barrier for hopping, in the easiest direction": {"r²SCAN+rVV10": 0.995, "rev-vdW-DF2": 0.974, "PBEsol": 1.053, "HSE06": 0.991}, "adsorption energy": {"r²SCAN+rVV10": -3.371, "rev-vdW-DF2": -3.485, "PBEsol": -3.617, "HSE06+D3(BJ)": -3.369}}, "agreement_between_methods": ["The barrier for hopping spans 0.079 eV among these 4 methods, or 8% of their mean size.", "The adsorption energy spans 0.248 eV among these 4 methods, or 7% of their mean size.", "They agree on the sign of each energy that more than one of them gives."], "rates_per_second": {"about": "At 25, 100, 250 and 400 °C, for crossing one copy of that saddle from the site that its barrier counts from, by transition-state theory with no tunnelling or recrossing. Every method takes r²SCAN+rVV10's prefactors, which treat the adatom alone, on a held slab, as a quantum harmonic oscillator. The prefactors haven't been checked against measurements, and an error of 0.1 eV in a barrier changes a rate 49-fold at 25 °C and 5.6-fold at 400 °C.", "hopping, in the easiest direction": {"prefactor": "7.4e12, 7.2e12, 7.1e12, 7.0e12 (from vibrations of 5.5, 6.0 and 9.0 THz at the site, and 5.3 and 8.1 THz across the saddle)", "r²SCAN+rVV10": "1.1e-4, 2.6e-1, 1.8e3, 2.5e5", "rev-vdW-DF2": "2.5e-4, 5.0e-1, 2.9e3, 3.6e5", "PBEsol": "1.2e-5, 4.3e-2, 5.1e2, 9.2e4", "HSE06": "1.3e-4, 3.0e-1, 2.0e3, 2.7e5", "fastest_over_slowest": "22, 12, 5.8, 3.9"}}, "routes_in_r²SCAN+rVV10": {"barrier for hopping, in the easiest direction": "Routes of this height span the whole plane. On the corrected potential one of them has 4 moves, of 0.1, 2.7, 0.1 and 2.8 Å, and advances by (3.6, 3.1) Å. A move of under 0.3 Å is the surface's own rearrangement, such as a dimer's flip."}, "sites_and_saddles_in_r²SCAN+rVV10": {"lowest site": {"nearest_neighbours_A": "1 O at 2.09, 1 O at 2.10, 1 O at 2.12, 1 Al at 2.81, 1 Al at 2.82, 1 Al at 2.91", "height_over_the_clean_slab's_outermost_atom_A": 1.34, "most_displaced_atom_of_the_slab": "Al, by 0.64 Å", "adatom's_Bader_charge_e": 1.14, "adatom's_Hirshfeld_moment_muB": 1.77, "cell's_moment_muB": 2.0, "highest_filled_and_lowest_empty_level_at_the_sampled_k_points_from_the_vacuum_eV": {"r²SCAN+rVV10": [-3.87, -2.62], "HSE06+D3(BJ)": [-4.53, -2.35]}, "atoms_around_the_adatom_A": "Ti 0.00 0.00 0.00; O -1.10 -1.01 -1.46; O -0.24 1.38 -1.56; O 1.38 -0.54 -1.51; Al -1.78 2.00 -0.82; Al 0.02 -0.01 -2.82; Al 2.72 0.48 -0.94; Al -0.92 -2.69 -1.97; O -3.03 0.99 -1.51; O 2.43 2.07 -1.53; Al -2.68 -0.53 -2.31; Al 0.92 2.52 -2.37; O 0.67 -3.21 -1.52; Al 1.83 -2.13 -2.33; O 0.36 -1.67 -3.61; O -1.57 0.37 -3.68; O 1.19 1.09 -3.70"}, "saddle of the hop": {"energy_over_the_lowest_site_eV": 0.995, "nearest_neighbours_A": "1 O at 2.04, 1 O at 2.12, 1 Al at 2.74, 1 O at 2.83, 1 O at 2.85, 1 Al at 2.87", "height_over_the_clean_slab's_outermost_atom_A": 1.45, "most_displaced_atom_of_the_slab": "Al, by 0.71 Å", "adatom's_Bader_charge_e": 0.99, "adatom's_Hirshfeld_moment_muB": 1.97, "cell's_moment_muB": 2.0, "highest_filled_and_lowest_empty_level_at_the_sampled_k_points_from_the_vacuum_eV": {"r²SCAN+rVV10": [-3.88, -2.85], "HSE06+D3(BJ)": [-3.91, -2.46]}, "adatom's_rough_share_of_the_motion_along_the_path": 0.91, "atoms_around_the_adatom_A": "Ti 0.00 0.00 0.00; O 0.34 1.14 -1.66; O -0.43 -1.36 -1.56; Al 0.76 -0.38 -2.60; O -2.22 0.71 -1.61; O 2.19 -0.80 -1.64; Al 1.62 2.18 -0.92; Al -2.06 -0.94 -2.16; Al -1.10 1.72 -2.76; Al 2.47 -2.41 -1.11; O -1.33 3.16 -1.57; O -0.76 0.08 -3.73; O 3.12 1.64 -1.64; O 1.21 -3.48 -1.59; Al -0.16 -2.98 -2.71; O -3.32 -1.98 -1.61"}, "other site 1": {"energy_over_the_lowest_site_eV": 0.647, "nearest_neighbours_A": "1 O at 2.15, 1 O at 2.16, 1 O at 2.18, 1 Al at 2.60, 1 Al at 2.83, 1 Al at 2.91", "height_over_the_clean_slab's_outermost_atom_A": 1.42, "most_displaced_atom_of_the_slab": "Al, by 0.60 Å", "adatom's_Bader_charge_e": 1.09, "adatom's_Hirshfeld_moment_muB": 1.84, "cell's_moment_muB": 2.0, "highest_filled_and_lowest_empty_level_at_the_sampled_k_points_from_the_vacuum_eV": {"r²SCAN+rVV10": [-3.97, -2.67]}, "atoms_around_the_adatom_A": "Ti 0.00 0.00 0.00; O -1.16 -1.00 -1.51; O 1.40 -0.42 -1.58; O -0.39 1.47 -1.56; Al -0.03 0.01 -2.60; Al 1.71 -2.06 -0.91; Al 0.86 2.59 -1.01; Al -2.79 -0.55 -2.02; O 2.37 2.02 -1.61; O 0.47 -3.09 -1.59; O -3.01 1.11 -1.60; Al 2.62 0.54 -2.72; Al -0.91 -2.59 -2.66; Al -1.87 2.10 -2.69; O -1.51 0.47 -3.68; O 0.19 -1.43 -3.76; O 1.04 0.96 -3.77"}}, "clean_surface": {"band_edges_on_a_Γ_centred_3x3_mesh_from_the_vacuum_eV": {"r²SCAN+rVV10": [-6.64, -1.28], "HSE06+D3(BJ)": [-7.36, -1.19]}, "the_same_at_the_k_points_of_the_adatom's_runs,_which_can_miss_the_edges": {"r²SCAN+rVV10": [-6.65, -1.28], "HSE06+D3(BJ)": [-7.36, -1.19]}}, "free_atom": {"moment_muB": {"r²SCAN+rVV10": 4.0, "rev-vdW-DF2": 3.5, "PBEsol": 4.0, "HSE06+D3(BJ)": 2.0}, "note": "Each is that method's lowest state, while the real atom has 2 unpaired electrons (by ASE's table)."}, "run_times": ["r²SCAN+rVV10 relaxation of a clean slab (140 atoms): 122 s on 16 vCPUs (AMD EPYC).", "search for sites and paths on the learned potential PET-MAD-S v1.6.0 (141 atoms): 747 s on 16 vCPUs (AMD EPYC).", "r²SCAN+rVV10 single points that steer the search in the DFT code, 17 runs (141 atoms): 389 to 854 s each on 16 vCPUs (AMD EPYC, AMD EPYC 9755, Intel Xeon, Intel Xeon 6975P-C).", "search for sites and paths on the learned potential PET-OMat-S v1.0.0, corrected to the DFT points so far, 10 runs (141 atoms): 1,125 to 5,075 s each on 16 vCPUs (AMD EPYC, Intel Xeon).", "r²SCAN+rVV10 points that settle a minimum, and its search for lower states, in the DFT code, 2 runs (141 atoms): 2,035 to 2,781 s each on 16 vCPUs (AMD EPYC, AMD EPYC 9755).", "r²SCAN+rVV10 points that settle a saddle, and its search for lower states, in the DFT code, 9 runs (141 atoms): 1,478 to 8,196 s each on 16 vCPUs (AMD EPYC, Intel Xeon, Intel Xeon 6975P-C).", "r²SCAN+rVV10 single point of a clean slab, with the search for lower states, in the DFT code (140 atoms): 86 s on 16 vCPUs (AMD EPYC).", "r²SCAN+rVV10 states of a free atom in the DFT code (1 atoms): 54 s on 8 vCPUs (AMD EPYC).", "r²SCAN+rVV10 single point of a clean slab, for its band edges, in the DFT code (140 atoms): 7 s on one H200.", "r²SCAN+rVV10 single points for the adatom's vibrations in the DFT code, 2 runs (141 atoms): 693 to 792 s each on 16 vCPUs (AMD EPYC 9755, Intel Xeon 6975P-C).", "rev-vdW-DF2 relaxation of a clean slab, 2 runs (140 atoms): 38 to 156 s each on 16 vCPUs (AMD EPYC).", "rev-vdW-DF2 single point of a clean slab, with the search for lower states, in the DFT code (140 atoms): 111 s on 16 vCPUs (AMD EPYC).", "rev-vdW-DF2 states of a free atom in the DFT code (1 atoms): 124 s on 8 vCPUs (AMD EPYC).", "rev-vdW-DF2 points that settle a minimum, and its search for lower states, in the DFT code (141 atoms): 832 s on 16 vCPUs (AMD EPYC 9755).", "rev-vdW-DF2 points that settle a saddle, and its search for lower states, in the DFT code (141 atoms): 822 s on 16 vCPUs (AMD EPYC 9755).", "PBEsol relaxation of a clean slab, 2 runs (140 atoms): 20 to 128 s each on 16 vCPUs (AMD EPYC).", "PBEsol single point of a clean slab, with the search for lower states, in the DFT code (140 atoms): 84 s on 16 vCPUs (AMD EPYC).", "PBEsol states of a free atom in the DFT code (1 atoms): 69 s on 8 vCPUs (AMD EPYC).", "PBEsol points that settle a minimum, and its search for lower states, in the DFT code (141 atoms): 579 s on 16 vCPUs (AMD EPYC 9755).", "PBEsol points that settle a saddle, and its search for lower states, in the DFT code (141 atoms): 736 s on 16 vCPUs (AMD EPYC 9755).", "HSE06+D3(BJ) single point of a clean slab, with the search for lower states, in the DFT code (140 atoms): 36 s on one H200.", "HSE06+D3(BJ) states of a free atom in the DFT code (1 atoms): 41 s on 8 vCPUs (AMD EPYC).", "HSE06+D3(BJ) single point of a clean slab, for its band edges, in the DFT code (140 atoms): 9 s on one H200.", "HSE06+D3(BJ) single points, with the search for lower states, in the DFT code (141 atoms): 2,690 s on 32 vCPUs (AMD EPYC)."]}